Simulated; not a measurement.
{"formula": "ZnAlON", "space_group": "Pmc2_1", "property": "point defect", "of": {"defect": "In on Zn's site"}, "method": {"name": "HSE06 supercell at one k-point, with the atoms held where r²SCAN left them after a search in PBEsol, and corrected for its size", "program": "VASP 6.6.1, with our DFT code for the band gap and the permittivities, and pydefect 0.10.1 for the correction"}, "notes": ["Charges from +1 to −1 were calculated, in a supercell of 64 atoms whose images lie 9.8 Å apart. There, at one mean-value k-point, away from Γ, VASP relaxed eleven defect structures with PBEsol, and then, with r²SCAN, the best at each charge that the defect held. A relaxation stops, often at its first step in the second functional, once it is predicted to gain under 4 meV more in the first or 8 meV in the second, and that gain is counted. One that runs out of steps may have up to 50 meV left. The size correction (after Kumagai and Oba) uses a static permittivity of 8.4 to 10.0 by axis.", "Only the nearest neighbours are listed, so longer bonds may be left out.", "The remaining notes are on the crystal's structure and ground state.", "The gap of an oxide of Zn, Cd, In or tetravalent Sn in r²SCAN is often half the real one."], "caution": "Some of these results are doubtful; see the notes after them.", "values": {"host_band_gap_eV": 3.44, "stable_charges": [1, 0], "transition_levels": [{"charges": "+1/0", "above_valence_band_eV": 3.4, "below_conduction_band_eV": 0.05, "kind": "shallow donor"}]}, "structure": {"cell": {"a": 3.146, "b": 5.514, "c": 5.084}, "sites": [["Zn", "2a", 0, 0.1504, 0], ["Al", "2b", 0.5, 0.3352, 0.4872], ["O", "2b", 0.5, 0.3609, 0.8456], ["N", "2a", 0, 0.1899, 0.3849]], "relaxed_in": "r²SCAN", "starting_structure": "a calculated one from the Open Quantum Materials Database"}, "ground_state": {"method": "r²SCAN", "program": "our DFT code", "energy_above_hull_meV_per_atom": 0, "magnetic_order": "none"}, "notes_on_the_results": {"notes": ["VASP then ran HSE06 on two of the defect's structures and on the perfect cell, with the atoms held. Those are the states that were stable in r²SCAN or might become so, and the hybrid hasn't tested any other charge. The valence-band top is the perfect cell's highest level, moved by r²SCAN's step from its k-point to the true top, and the gap of 3.4 eV is HSE06's by our DFT code.", "As the Fermi level rises through the gap, the defect's charge goes from +1 to 0. (+1/0) is shallow: no deeper state of its electron was found, and a hydrogen-like model with a calculated band mass of 0.28 free-electron masses binds it by roughly 0.047 eV. No negative state was found to be stable in the gap.", "Counting from the valence-band top, the study from r²SCAN's energies, in the same gap, has (+1/0) shallow, about 0.047 eV from the conduction-band bottom by a hydrogen-like model.", "At a charge of +1, it has 2 N at 2.09 Å and 2 O at 2.13 Å, where Zn had 2 N at 1.97 Å and 2 O at 2.11 Å.", "At a charge of −1 the extra electrons spread widely from each of the search's usual starting structures that settled in PBEsol, whose conduction band lies too low. So four distorted starting structures were relaxed again at a k-point where that band lies 0.81 eV higher. The lowest structure that kept those electrons localised was relaxed in r²SCAN at the usual k-point, and kept them there too.", "A shallow level's depth isn't the hybrid's own, since the model takes its mass and permittivity from the study in r²SCAN. HSE06 often makes so wide a gap too narrow, by a few tenths of an eV or, in the widest, by over 2 eV, so levels may lie further from one edge or both than is given, and one just inside the true gap may be missed."], "on_the_method": {"known_error": "Twenty donors' levels were 0.13 eV from measured ones on average, but the eight deeper than 0.1 eV were 0.3 off and the worst 1.2."}}, "run_times": {"this_property": ["Our DFT code, r²SCAN single point (8 atoms, 108 k-points): 6 s on 4 vCPUs (AMD EPYC).", "Our DFT code, HSE06 single point with band energies (8 atoms, 108 k-points, bands at 4 k-points): 34 s on 16 vCPUs (AMD EPYC).", "Our DFT code, r²SCAN single point with band energies (8 atoms, 250 k-points, bands at 4 k-points): 9 s on 4 vCPUs (AMD EPYC).", "Our DFT code, r²SCAN DFPT Γ-point phonons, permittivity and Born charges with their ground state (8 atoms, 168 k-points, further k-points of its own for the field's response): 18 s on 16 vCPUs (AMD EPYC).", "pydefect, finite-size charge corrections, 18 runs: 2 to 3 s each on 4 vCPUs (AMD EPYC), summing to 44 s.", "Its runs, timed or not, include those on the perfect crystal, and the semilocal search for the defect's structures."]}}